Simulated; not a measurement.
{"material": "rutile TiO₂ with 1 Mg for Ti and 2 Sb for Ti in 8 formula units, in the lowest arrangement found, stress-free", "wanted": "its energy against competing phases", "series": ["rutile TiO₂ with 1 Mg for Ti in 8 formula units, made neutral, in the lowest arrangement found, stress-free: what makes it neutral changes", "rutile TiO₂ with 1 Mg for Ti and 2 M for Ti in 8 formula units, in the lowest arrangement found, stress-free: M changes", "rutile TiO₂ with n times 1 Mg for Ti and 2 Sb for Ti, in the lowest arrangement found, stress-free: the share changes", "rutile TiO₂ with 1 M for Ti and 2 Sb for Ti in 8 formula units, in the lowest arrangement found, stress-free: M changes"], "method": "Plane-wave PAW DFT in VASP 6.6.1 (a patched build, r10), at 0 K and without spin, in a neutral periodic cell, Ti₅MgSb₂O₁₆. It has a cutoff of 600 eV, mostly the GW potentials, a correction for Pulay stress, and 16 k-points, moved a quarter of a step off Γ. The learned potential PET-MAD relaxed all 12 distinct arrangements of the added and missing atoms. It then searched for distortions from 202 shaken starts, and PBEsol relaxed its lowest 6 minima and went on from the lowest. The arrangements had two searches, of which the second and longer favoured symmetric ones, and replaced the first only if PBEsol put it 3 meV per formula unit lower. As the cell repeats, its added Sb and Mg atoms form an endless network of sites under 4.7 Å apart. Each functional relaxed the atoms and the lattice itself, and went on downhill wherever a vibration at Γ was unstable, alone or with a strain, whose stiffness was taken from the learned potential. So only distortions with this cell's period were tried. Each other phase has its own search and relaxations, in a cell and on a k-mesh of its own. The α-PbO₂-type cell had no test of its vibrations in DFT. HSE06's energies are for the r²SCAN+rVV10 structures, as PBEsol's on a fine k-mesh plus the hybrid's change from it on a coarse one.", "definitions": "A formula unit is that of the undoped host, TiO₂, with its share of any added or missing atoms. Energies have no zero-point or thermal part, and no surfaces. A cell's framework is the bonds of the cations on Ti's sites, up to 1.3 times each one's mean length. The cell counts as its phase while it keeps most of the ideal framework's bonds, gains few others, and keeps roughly its shape, so it may be tilted, distorted, or rebuilt around a dopant. Coordinations are Hoppe's effective ones.", "known_errors": ["Against measurements, where the first method is judged by marks that were set beforehand.", "The enthalpy from undoped rutile to anatase, brookite and α-PbO₂-type TiO₂, in r²SCAN+rVV10, PBEsol, the LDA and HSE06: 3 changes are off by 169%, 287%, 240% and 305% of their mean size (mark 50%); the sign is right in 0, 0, 0 and 0 of 3 (mark 100%). That misses.", "Every method here puts undoped anatase, brookite and α-PbO₂-type TiO₂ below rutile, though all three are measured to lie above it.", "In four cases, finer k-meshes moved these energies by up to 1.5 meV per formula unit (6% of that difference), and HSE06's by up to 4 meV (1% of that one).", "A doped cell is one arrangement, and not an average over them. So the arrangement, and the cell's shape, can decide the sign of a change, and of a trend with the share.", "The learned potential slightly favours polar forms. Of the first 135 cells that were searched again from another seed, two ended lower, by 1 and 4 meV per formula unit. "], "the anatase phase's energy over the rutile one's, in meV per formula unit": {"r²SCAN+rVV10": 106.5, "PBEsol": 40.0, "LDA": 75.5, "HSE06": 21.0, "methods_agree_on_the_sign": "yes"}, "the α-PbO₂-type phase's energy over the rutile one's, in meV per formula unit": {"r²SCAN+rVV10": -6.5, "PBEsol": -7.4, "LDA": -15.0, "HSE06": 12.1, "methods_agree_on_the_sign": "no"}, "changes": {"from": "rutile TiO₂, stress-free", "the anatase phase's energy over the rutile one's, in meV per formula unit": {"r²SCAN+rVV10": 110.8, "PBEsol": 102.8, "LDA": 110.1, "HSE06": 112.3, "methods_agree_on_the_sign": "yes"}, "the α-PbO₂-type phase's energy over the rutile one's, in meV per formula unit": {"r²SCAN+rVV10": 20.1, "PBEsol": 15.0, "LDA": 13.5, "HSE06": 18.3, "methods_agree_on_the_sign": "yes"}}, "each_phase_in_r²SCAN+rVV10": {"rutile": {"space_group": "Imm2", "a_b_c_A": [4.614, 4.614, 3.019], "volume_per_formula_unit_A3": 32.14, "mean_bond_A_and_coordination": {"Ti": [1.948, 5.7], "Sb": [1.98, 6.0], "Mg": [2.049, 6.0]}, "framework's_bonds": {"ideal": 48, "lost": 0, "new": 0}, "largest_shift_from_an_ideal_site_A": 0.18, "HSE06_gap_eV": 3.67}, "anatase": {"space_group": "P2", "a_b_c_A": [3.82, 3.82, 9.747], "volume_per_formula_unit_A3": 35.56, "mean_bond_A_and_coordination": {"Ti": [1.944, 5.7], "Sb": [1.971, 6.0], "Mg": [2.059, 5.9]}, "framework's_bonds": {"ideal": 48, "lost": 0, "new": 0}, "largest_shift_from_an_ideal_site_A": 0.12, "HSE06_gap_eV": 3.97}, "α-PbO₂-type": {"space_group": "C2", "a_b_c_A": [4.573, 5.559, 4.969], "volume_per_formula_unit_A3": 31.58, "mean_bond_A_and_coordination": {"Sb": [1.984, 6.0], "Ti": [1.939, 5.4], "Mg": [2.066, 5.8]}, "framework's_bonds": {"ideal": 48, "lost": 0, "new": 0}, "largest_shift_from_an_ideal_site_A": 0.14, "HSE06_gap_eV": 3.96}}, "run_times": ["a search with the learned potential PET-MAD, 3 runs (24 atoms): 105 to 121 s each on 16 vCPUs (AMD EPYC).", "a search with the learned potential PET-MAD, 3 runs (24 atoms): 78 to 194 s each on 32 vCPUs (AMD EPYC, Intel Xeon).", "PBEsol relaxation in VASP, 16 runs (24 atoms): 69 to 363 s each on 16 vCPUs (AMD EPYC, Intel Xeon).", "PBEsol forces on displaced atoms in VASP, 8 runs (24 atoms): 803 to 1,521 s each on 16 vCPUs (AMD EPYC).", "r²SCAN+rVV10 relaxation in VASP, 3 runs (24 atoms): 399 to 884 s each on 16 vCPUs (AMD EPYC, Intel Xeon).", "PBEsol permittivity and Born charges by perturbation theory in VASP, 3 runs (24 atoms): 1,262 to 1,566 s each on 16 vCPUs (AMD EPYC, Intel Xeon).", "r²SCAN+rVV10 forces on displaced atoms in VASP, 6 runs (24 atoms): 701 to 1,444 s each on 16 vCPUs (AMD EPYC, Intel Xeon).", "r²SCAN+rVV10 relaxation under constant forces in VASP, 2 runs (24 atoms): 715 to 1,390 s each on 16 vCPUs (AMD EPYC).", "r²SCAN+rVV10 levels on a fine mesh in VASP (24 atoms): 431 s on 16 vCPUs (AMD EPYC).", "PBEsol relaxation under constant forces in VASP (24 atoms): 695 s on 16 vCPUs (AMD EPYC).", "PBEsol levels on a fine mesh in VASP, 4 runs (24 atoms): 208 to 441 s each on 16 vCPUs (AMD EPYC).", "LDA relaxation in VASP, 3 runs (24 atoms): 79 to 223 s each on 16 vCPUs (AMD EPYC).", "LDA forces on displaced atoms in VASP, 2 runs (24 atoms): 841 to 1,200 s each on 16 vCPUs (AMD EPYC, Intel Xeon).", "LDA permittivity and Born charges by perturbation theory in VASP (24 atoms): 1,264 s on 16 vCPUs (AMD EPYC).", "LDA relaxation under constant forces in VASP (24 atoms): 445 s on 16 vCPUs (AMD EPYC).", "LDA levels on a fine mesh in VASP (24 atoms): 293 s on 16 vCPUs (AMD EPYC).", "HSE06 single point in VASP, 3 runs (24 atoms): 525 to 1,149 s each on 32 vCPUs (AMD EPYC, Intel Xeon).", "dielectric-dependent hybrid single point in VASP (24 atoms): 697 s on 32 vCPUs (AMD EPYC)."]}